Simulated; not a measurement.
{"formula": "Zr4PN3", "space_group": "P6_3/mmc", "property": "orbital make-up of the electronic states", "method": {"name": "r²SCAN, with Löwdin's projections of the states", "program": "our DFT code", "known_error": "In our tests on 61 crystals, our DFT code and VASP agreed within 0.05 eV on a centre and 1 point on a share nine times in ten, but another choice of orbitals often changes a share by 10 to 60% of itself, and typically moves a centre by 0.1 eV, or by 0.3 for an early metal's d and 0.7 for a metal's p."}, "notes": ["Our DFT code projects the states on free atoms' orbitals, made orthogonal by Löwdin's method, and our own script averages over energy, so counts and shares are approximate.", "A shell's centre is the mean energy of the middle 80% of its filled states, over all its element's atoms, and its marks are the means around their 10% and 90% points. Its count includes its share of the bonds, so a formally empty shell has one too.", "What a shell has below the lowest energy that is counted, as in the 2s bands of N, O and F, is left out, so its count can be short.", "Energies are from the Fermi level, and states are counted down to −12 eV. A shell may have gaps between its marks, so its centre is a mean and needn't be a level. Weight in a distant band can pull a mark far out, and the centre too.", "Densities of states are of both spins, and are converged to about 5%, except beside narrow peaks and in dips. Those at the Fermi level are averaged over about 0.1 eV, so beside a steep edge they take in its tail.", "The rest of the states lies in shells that aren't named, such as most elements' outer s, or in no orbital, as between the atoms. Most metals' empty p shells aren't projected on, so their neighbours' counts and shares take in part of that weight."], "values": {"filled_shells": {"Zr 4d": {"electrons_per_atom": 2.6, "centre_eV": -3.77, "lower_mark_eV": -6.6, "upper_mark_eV": -0.6}, "P 3p": {"electrons_per_atom": 3.7, "centre_eV": -3.45, "lower_mark_eV": -5.5, "upper_mark_eV": -1.2}, "N 2p": {"electrons_per_atom": 4.1, "centre_eV": -5.21, "lower_mark_eV": -6.5, "upper_mark_eV": -3.6}}, "states_at_the_fermi_level_per_eV_per_atom": 0.2, "mean_states_per_eV_per_atom_in_ranges_from_the_fermi_level": {"−1.5 to 0 eV": 0.32, "−0.3 to 0 eV": 0.2, "0 to 0.3 eV": 0.23, "0 to 1.5 eV": 0.39}, "shares_at_the_fermi_level_percent": {"Zr 4d": 80, "N 2p": 11, "P 3p": 5, "the rest": 4}, "states_at_the_fermi_level_per_eV_per_atom_of_its_element": {"Zr 4d": 0.31, "P 3p": 0.084, "N 2p": 0.057}}, "structure": {"cell": {"a": 3.322, "c": 22.679}, "sites": [["Zr", "4e", 0, 0, 0.1707], ["Zr", "4f", "1/3", "2/3", 0.0595], ["P", "2c", "1/3", "2/3", 0.25], ["N", "2a", 0, 0, 0], ["N", "4f", "1/3", "2/3", 0.6131]], "relaxed_in": "r²SCAN", "starting_structure": "a calculated one from the Open Quantum Materials Database"}, "ground_state": {"method": "r²SCAN", "program": "our DFT code", "energy_above_hull_meV_per_atom": 85, "magnetic_order": "none"}, "notes_on_the_results": {"notes": ["Within 1.5 eV of the Fermi level the density of states, per eV and atom and averaged over about 0.1 eV, is highest (0.60) at +0.80 eV. Within 1.5 eV of the Fermi level it is lowest (0.19) at −0.05 eV."]}, "run_times": {"this_property": ["Our DFT code, r²SCAN single point with density of states (16 atoms, 432 k-points, 1,587-point k-mesh for the density of states): 24 s on 16 vCPUs (Intel Xeon)."]}}